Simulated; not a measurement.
{"formula": "CeNbO4I", "space_group": "C2/m", "property": "relaxed structure and formation energy", "method": {"name": "r²SCAN", "program": "dft", "known_error": "On oxides and halides in our tests, it missed measured formation enthalpies by 0.07 eV per atom and volumes by 1% on average. Its competing phases and elements may have used any of our builds. Put on one zero, their energies agreed within 0.13 meV per atom in nine of ten, but about one magnetic run in fifty ended in another state."}, "notes": ["A learned potential took the relaxation's first steps, and DFT finished it. No distortion of lower symmetry was looked for, except any that an order of spins or orbitals brings, so the crystal may be unstable against one.", "The values with spin–orbit coupling rest on a further run, with no atom moved and the spins started along c. All the others leave it out.", "The hull is built from a list of measured and predicted phases of these elements, in the same method. Most of those were relaxed by a learned potential and then loosely by DFT, which in a few left the potential's cell as it was.", "In our tests the cohesive energies of 22 transition metals missed by 0.4 eV per atom on average, and a compound carries its elements' errors in proportion.", "The states at the Fermi level are averaged over about 0.1 eV.", "A label such as O1 counts that element's sites, in the structure's order.", "Our list of phases has no other structure of this formula, so none was compared.", "r²SCAN leaves the 4f electron of trivalent Ce at the Fermi level, which can make an insulator a metal. A partly filled 4f shell has several states in r²SCAN, and a calculation can end in one that is up to 0.1 eV per atom above the lowest.", "Without a U, r²SCAN can turn an insulating oxide or halide with moments into a metal.", "r²SCAN can give a metal moments that are too large, or that the real one lacks, and can choose the wrong order.", "The moment on Ce is the spin alone, without the orbital moment, which opposes the spin and is usually larger."], "caution": "Some of these results are doubtful; see the notes after them.", "structure": {"cell": {"a": 11.987, "b": 7.085, "c": 6.79, "beta": 108.77}, "sites": [["Ce", "4i", 0.2357, 0, 0.3573], ["Nb", "4i", 0.1192, 0, 0.7311], ["O", "4i", 0.046, 0, 0.3481], ["O", "4i", 0.1692, 0, 0.0153], ["O", "8j", 0.2009, 0.1959, 0.6514], ["I", "4i", 0.4985, 0, 0.7552]], "relaxed_in": "r²SCAN", "before_relaxation": {"source": "a calculated one from the Alexandria database", "space_group": "C2/m", "cell": {"a": 11.737, "b": 7.198, "c": 6.947, "beta": 108.31}, "sites": [["Ce", "4i", 0.2401, 0, 0.3601], ["Nb", "4i", 0.1239, 0, 0.7424], ["O", "4i", 0.0465, 0, 0.3387], ["O", "4i", 0.178, 0, 0.0233], ["O", "8j", 0.2029, 0.1959, 0.6525], ["I", "4i", 0.4987, 0, 0.7545]]}}, "values": {"formation_energy_eV_per_atom": -2.822, "energy_above_hull_meV_per_atom": 81, "cohesive_energy_eV_per_atom": 6.11, "band_gap_eV": 0.0, "states_at_fermi_level_per_eV_per_atom": 0.65, "unenhanced_sommerfeld_coefficient_mJ_per_K2_per_mol_of_atoms": 1.54, "density_g_per_cm3": 5.16, "volume_Å3_per_atom": 19.5, "magnetic_order": "ferromagnetic", "kind_of_order_is_decided_in_this_method": false, "net_moment_μB_per_formula_unit": 0.42, "formation_energy_with_spin_orbit_eV_per_atom": -2.823, "band_gap_with_spin_orbit_eV": 0.0, "dimensions_of_bonding": 3, "is_polar": false, "nearest_neighbours_Å": {"Nb–O": 1.83, "Ce–O": 2.2, "I–I": 3.31}, "neighbours": {"Ce": "6 O (4 at 2.20 to 2.29 and 2 at 2.57 Å), 1 Nb at 3.27 Å and 2 I at 3.43 and 3.51 Å", "Nb": "5 O (1 at 1.83, 3 at 1.88 and 1 at 2.46 Å)", "O1": "2 Nb at 1.88 and 2.46 Å and 1 Ce at 2.26 Å", "O2": "1 Nb at 1.83 Å and 1 Ce at 2.20 Å", "O3": "1 Nb at 1.88 Å and 2 Ce at 2.29 and 2.57 Å", "I": "2 I at 3.31 and 3.48 Å and 2 Ce at 3.43 and 3.51 Å"}, "shortest_distances_of_other_pairs_Å": {"Nb–Nb": 3.5, "Ce–Ce": 4.0}, "lowest_mixture_of_other_formulas": [{"formula": "CeNbO4", "space_group": "C2/c", "share_of_atoms": 0.857, "formation_energy_eV_per_atom": -3.387, "structure_is_from": "the Materials Project"}, {"formula": "I2", "share_of_atoms": 0.143}], "energy_above_that_mixture_meV_per_atom": 81}, "notes_on_the_results": {"notes": ["Through its 6 O and 2 I, Ce shares a face with 1 Nb, edges with 3 Ce, and corners with 4 Nb. Through its 5 O, Nb shares a face with 1 Ce, an edge with 1 Nb, and corners with 4 Ce.", "The formation energy is relative to fcc Ce, bcc Nb, O₂ molecules and solid I₂.", "The magnetic order is undecided, since the lowest states are too close to rank with confidence.", "Its states at the Fermi level have no value with spin–orbit coupling, since the ground state and the further runs with it and without it don't all have the same net moment, which may or may not be the coupling's doing."]}, "run_times": {"relaxation_and_ground_state": ["The learned potential PET-MAD, first guess at the structure, which DFT may not use (14 atoms): 11 s on 4 vCPUs (Intel Xeon).", "r²SCAN single point, 2 runs (14 atoms): 17 s (100 k-points, light settings) and 35 s (48 k-points, spin-polarised) on 4 vCPUs (Intel Xeon).", "r²SCAN single point, 12 runs (spin-polarised): from 13 s (14 atoms, 100 k-points, light settings) to 91 s (28 atoms, 192 k-points) on 16 vCPUs (Intel Xeon), summing to 6.2 min.", "r²SCAN relaxation (14 atoms, 144 k-points, spin-polarised, 12 steps): 5.5 min on 16 vCPUs (Intel Xeon).", "r²SCAN single point (28 atoms, 60 k-points, spin-polarised, light settings): 2.5 min on 16 vCPUs (Intel Xeon).", "r²SCAN relaxation, 4 runs (spin-polarised): from 35 s (14 atoms, 392 k-points, 6 steps) to 5.0 min (28 atoms, 192 k-points, 6 steps) on 16 vCPUs, summing to 8.1 min.", "r²SCAN single point with band energies (14 atoms, 384 k-points, bands at 242 k-points, spin-polarised): 52 s on 16 vCPUs (Intel Xeon).", "r²SCAN single point with density of states (14 atoms, 75 k-points, 600-point k-mesh for the density of states, spin-polarised): 46 s on 16 vCPUs (Intel Xeon).", "r²SCAN+SOC single point with density of states (14 atoms, 75 k-points, 600-point k-mesh for the density of states): 94 s on 16 vCPUs (Intel Xeon).", "Together these used 6.9 vCPU-hours."]}}